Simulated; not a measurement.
{"formula": "Nb2Be17", "space_group": "R-3m", "property": "Seebeck coefficient against doping and temperature", "of": {"carriers": "electrons"}, "method": {"name": "Boltzmann equation at a constant relaxation time, on r²SCAN's bands with spin–orbit coupling", "program": "The DFT code and BoltzTraP2 26.3.1", "known_error": "In our tests on six undoped semimetals at 300 K, it had the wrong sign in four, and missed the measured coefficients by 9 to 177 μV/K. In later tests with the DFT code on ScAs and WSi₂, whose bands overlap by over 1 eV, it had the right signs, and missed their small coefficients by up to 7 μV/K. Our only test on a doped crystal whose bands overlap by over 0.1 eV in r²SCAN was Cu₃SbSe₄, which is really a semiconductor, and there it missed measured coefficients by up to 340 μV/K."}, "notes": ["Each mass is that of one parabolic band with as many electrons and the same conductivity or Seebeck coefficient. Those are of the electrons alone, and count the undoped crystal's own among them.", "The values without an axis are for grains of all orientations side by side.", "While one sign of carrier conducts, the coefficient depends on how the relaxation time changes with energy, and not on its length. The second set of values has scattering in proportion to the density of states, which in doped crystals missed measurements by more, nearly always falling short, and sometimes had the wrong sign. Among undoped semimetals it had the measured sign in CoSi, NbP, NbAs, TaAs and ScAs, but on r²SCAN's bands not in Fe₂VAl.", "Doping only moves the Fermi level in the static crystal's bands, which is crude at 10²¹ per cm³. Phonon drag and polarons are left out, and whether the crystal can be so doped or so heated isn't calculated."], "caution": "Some of these results are doubtful; see the notes after them.", "structure": {"cell": {"a": 7.368, "c": 10.727}, "sites": [["Nb", "6c", 0, 0, 0.34], ["Be", "6c", 0, 0, 0.0989], ["Be", "9d", 0.5, 0, 0.5], ["Be", "18f", 0.2943, 0, 0], ["Be", "18h", 0.1641, 0.8359, 0.489]], "relaxed_in": "r²SCAN", "starting_structure": "a calculated one from the Materials Project"}, "values": {"net_doping_per_cm3": [1e+18, 1e+19, 1e+20, 1e+21], "seebeck_coefficient_microvolt_per_K": {"300 K": [4, 4, 5, 8], "600 K": [8, 8, 8, 13], "900 K": [11, 11, 11, 16]}, "seebeck_coefficient_with_scattering_by_density_of_states_microvolt_per_K": {"300 K": [-2, -2, -2, 2], "600 K": [-5, -5, -4, -1], "900 K": [-5, -5, -4, -2]}, "seebeck_coefficient_by_axis_microvolt_per_K": {"a": {"300 K": [5, 5, 5, 9], "600 K": [10, 10, 10, 16], "900 K": [14, 14, 14, 20]}, "c": {"300 K": [3, 3, 3, 5], "600 K": [5, 5, 5, 8], "900 K": [6, 6, 7, 9]}}, "conductivity_over_relaxation_time_1e18_per_ohm_m_s": {"300 K": [390, 390, 390, 380], "600 K": [380, 380, 380, 370], "900 K": [370, 370, 370, 360]}, "conductivity_over_relaxation_time_by_axis_1e18_per_ohm_m_s": {"a": {"300 K": [380, 380, 380, 360], "600 K": [370, 370, 360, 350], "900 K": [350, 350, 350, 340]}, "c": {"300 K": [430, 430, 430, 420], "600 K": [420, 420, 420, 410], "900 K": [410, 410, 410, 400]}}, "undoped_seebeck_coefficient_microvolt_per_K": {"300 K": 4, "600 K": 8, "900 K": 11}, "undoped_seebeck_coefficient_with_scattering_by_density_of_states_microvolt_per_K": {"300 K": -2, "600 K": -5, "900 K": -5}, "undoped_seebeck_coefficient_by_axis_microvolt_per_K": {"a": {"300 K": 5, "600 K": 10, "900 K": 14}, "c": {"300 K": 3, "600 K": 5, "900 K": 6}}, "undoped_conductivity_over_relaxation_time_1e18_per_ohm_m_s": {"300 K": 390, "600 K": 380, "900 K": 370}, "undoped_conductivity_over_relaxation_time_by_axis_1e18_per_ohm_m_s": {"a": {"300 K": 380, "600 K": 370, "900 K": 350}, "c": {"300 K": 430, "600 K": 420, "900 K": 410}}, "undoped_carriers_of_each_sign_per_cm3": {"300 K": 3.5e+21, "600 K": 3.5e+21, "900 K": 3.5e+21}, "fermi_level_above_the_conduction_band_bottom_eV": {"300 K": [0.3, 0.3, 0.3, 0.35], "600 K": [0.3, 0.3, 0.31, 0.35], "900 K": [0.31, 0.31, 0.31, 0.35]}, "conductivity_mass_in_electron_masses": {"300 K": [0.59, 0.59, 0.6, 0.65], "600 K": [0.62, 0.62, 0.63, 0.68], "900 K": [0.66, 0.66, 0.67, 0.71]}, "seebeck_mass_in_electron_masses": {"300 K": [0.84, 0.84, 0.81, 0.56], "600 K": [0.94, 0.94, 0.91, 0.66], "900 K": [0.98, 0.98, 0.96, 0.77]}, "overlap_of_these_bands_eV": 1.6}, "ground_state": {"method": "r²SCAN", "program": "dft", "energy_above_hull_meV_per_atom": 0, "magnetic_order": "none"}, "notes_on_the_results": {"notes": ["The undoped crystal's own electrons and holes change the coefficient by 10 μV/K or more up to 10²¹ per cm³ at 300 K, up to 10²¹ at 600 K and up to 10²¹ at 900 K, and the second set's often at heavier doping and lower temperature too. Those values, of which some even have their sign reversed, hang on the overlap, and on giving electrons and holes the same relaxation time.", "The bands have an overlap of 1.60 eV, against an overlap of 1.61 eV without spin–orbit coupling. A narrow gap or an overlap can change much with the method, and these results with it.", "Within 0.3 eV of their bottom, the conduction bands have minima at a point near k = (0.29, 0.22, 0.36) (12 valleys) and at a point near k = (0, 0.15, 0.6) (6 valleys, 0.01 eV higher). Here k is in the reciprocal axes of the conventional cell. Valleys with a barrier of under 15 meV between them count as one.", "BoltzTraP2 interpolated the bands from 738 k-points that symmetry leaves distinct, and misses further points in and around the overlap by about 11 meV.", "If the real crystal has a gap, even HSE06 may leave it too narrow or closed, since the structure was relaxed without one, which can move the bonds that set it.", "The undoped values hang on the overlap, and the coefficient above all on the assumption that electrons and holes have the same relaxation time. At 300, 600 and 900 K the two sets disagree even in its sign, so the bands alone don't settle it.", "No doping that was calculated gives the coefficient the carriers' own sign, so they have no power factor."]}, "run_times": {"this_property": ["r²SCAN+SOC single point with band energies, 4 runs (19 atoms, 400 k-points): from 16 s (bands at 35 k-points) to 71 s (bands at 261 k-points) on 16 vCPUs (Intel Xeon), summing to 2.8 min.", "BoltzTraP2, band interpolation and Boltzmann transport (19 atoms, 10 bands, 738 irreducible k-points): 31 s on 4 vCPUs (AMD EPYC).", "BoltzTraP2, band interpolation and search for valleys (19 atoms, 10 bands, 738 irreducible k-points): 22 s on 4 vCPUs (AMD EPYC).", "Together these used 48 vCPU-minutes."]}}